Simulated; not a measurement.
{"formula": "P2TeO6F2", "space_group": "P-3", "property": "Seebeck coefficient against doping and temperature", "of": {"carriers": "holes"}, "method": {"name": "Boltzmann equation at a constant relaxation time, on HSE06's bands with spin–orbit coupling, as our own script fitted them to its levels and r²SCAN's", "program": "The DFT code and BoltzTraP2 26.3.1", "known_error": "In our only tests with gaps over 1 eV in r²SCAN, on three oxides and TiCoSb, whose gaps reach 2.2 eV, it fell short of all 14 measured coefficients, typically by a third."}, "notes": ["BoltzTraP2 interpolated the bands from 68 k-points that symmetry leaves distinct, and misses further points near the edges by about 1 meV.", "Each mass is that of one parabolic band with as many holes and the same conductivity or Seebeck coefficient.", "The values without an axis are for grains of all orientations side by side.", "While one sign of carrier conducts, the coefficient depends on how the relaxation time changes with energy, and not on its length. The second set of values has scattering in proportion to the density of states, which in doped crystals missed measurements by more, nearly always falling short, and sometimes had the wrong sign.", "Doping only moves the Fermi level in the static crystal's bands, which is crude at 10²¹ per cm³. Phonon drag and polarons are left out, and whether the crystal can be so doped or so heated isn't calculated.", "The remaining notes are on the crystal's structure and ground state.", "The gap in r²SCAN+rVV10 is typically 20 to 30% too narrow, by our tests.", "With spin–orbit coupling a gap in r²SCAN+rVV10 is usually too narrow, so it needn't be nearer the real one than the gap without."], "caution": "Some of these results are doubtful; see the notes after them.", "structure": {"cell": {"a": 5.115, "c": 6.821}, "sites": [["P", "2d", "1/3", "2/3", 0.2451], ["Te", "1a", 0, 0, 0], ["O", "6g", 0.0611, 0.3679, 0.1848], ["F", "2d", "1/3", "2/3", 0.4712]], "relaxed_in": "r²SCAN+rVV10", "starting_structure": "a calculated one from the Alexandria database"}, "values": {"net_doping_per_cm3": [1e+18, 1e+19, 1e+20, 1e+21], "seebeck_coefficient_microvolt_per_K": {"300 K": [640, 442, 248, 89], "600 K": [729, 531, 334, 151], "900 K": [771, 573, 375, 182]}, "seebeck_coefficient_with_scattering_by_density_of_states_microvolt_per_K": {"300 K": [586, 389, 198, 42], "600 K": [675, 477, 281, 106], "900 K": [727, 529, 332, 146]}, "seebeck_coefficient_by_axis_microvolt_per_K": {"a": {"300 K": [660, 462, 269, 111], "600 K": [758, 559, 362, 176], "900 K": [794, 596, 398, 201]}, "c": {"300 K": [616, 418, 222, 42], "600 K": [672, 474, 276, 72], "900 K": [701, 502, 303, 98]}}, "conductivity_over_relaxation_time_1e18_per_ohm_m_s": {"300 K": [0.0088, 0.088, 0.86, 7.4], "600 K": [0.0073, 0.073, 0.72, 6.4], "900 K": [0.0061, 0.061, 0.61, 5.6]}, "conductivity_over_relaxation_time_by_axis_1e18_per_ohm_m_s": {"a": {"300 K": [0.0072, 0.072, 0.72, 7.5], "600 K": [0.0073, 0.073, 0.73, 7.3], "900 K": [0.0069, 0.069, 0.69, 6.8]}, "c": {"300 K": [0.012, 0.12, 1.1, 7.2], "600 K": [0.0073, 0.073, 0.7, 4.6], "900 K": [0.0045, 0.045, 0.44, 3.1]}}, "fermi_level_below_the_valence_band_top_eV": {"300 K": [-0.13, -0.07, 0.0, 0.1], "600 K": [-0.32, -0.2, -0.08, 0.07], "900 K": [-0.53, -0.35, -0.17, 0.03]}, "conductivity_mass_in_electron_masses": {"300 K": [3.2, 3.2, 3.3, 3.8], "600 K": [3.9, 3.9, 3.9, 4.4], "900 K": [4.6, 4.6, 4.6, 5.1]}, "seebeck_mass_in_electron_masses": {"300 K": [3.1, 3.1, 3.1, 3.1], "600 K": [3.1, 3.1, 3.1, 3.1], "900 K": [2.9, 2.9, 2.9, 2.7]}, "highest_power_factor_over_relaxation_time_1e10_W_per_m_K2_s": {"300 K": 6.8, "600 K": 15, "900 K": 18}, "doping_at_that_power_factor_per_cm3": {"300 K": 4e+20, "600 K": 8e+20, "900 K": 1e+21}, "seebeck_coefficient_at_that_power_factor_microvolt_per_K": {"300 K": 146, "600 K": 165, "900 K": 182}, "gap_of_these_bands_eV": 4.67}, "ground_state": {"method": "r²SCAN+rVV10", "program": "dft", "energy_above_hull_meV_per_atom": 24, "magnetic_order": "none"}, "notes_on_the_results": {"notes": ["The bands are r²SCAN's, corrected by a fit to HSE06's own levels at 56 k-points. Near the edges the fit misses a point that is left out of it by about 1 meV, on average.", "The bands have a gap of 4.67 eV, against a gap of 3.89 eV in r²SCAN with spin–orbit coupling.", "Within 0.3 eV of their top, the valence bands have maxima at A (one valley). Valleys with a barrier of under 15 meV between them count as one.", "The highest power factor is sought among the dopings of 10¹⁷ to 10²¹ per cm³ that give the coefficient the carriers' own sign, and leave the Fermi level within 0.5 eV of the gap. At 900 K it is still rising at one of those limits."]}, "run_times": {"this_property": ["r²SCAN single point, 2 runs (11 atoms): 6 s (72 k-points) and 10 s (288 k-points) on 4 vCPUs (AMD EPYC).", "r²SCAN single point with band energies, 2 runs (11 atoms, 72 k-points): 6 s (bands at 4 k-points) and 8 s (bands at 68 k-points) on 4 vCPUs.", "r²SCAN+SOC single point with band energies, 3 runs (11 atoms, 72 k-points): from 6 s (bands at 8 k-points) to 12 s (bands at 52 k-points) on 16 vCPUs (AMD EPYC), summing to 29 s.", "Gaussian-process model of a hybrid's correction to the bands, 3 runs: 1 to 2 s each on 4 vCPUs (AMD EPYC), summing to 5 s.", "HSE06+SOC single point with band energies, 2 runs (11 atoms, 24 k-points, light settings): 59 s (bands at 20 k-points) and 97 s (bands at 28 k-points) on 16 vCPUs (AMD EPYC).", "BoltzTraP2, band interpolation and Boltzmann transport (11 atoms, 4 bands, 68 irreducible k-points): 5 s on 4 vCPUs (AMD EPYC).", "BoltzTraP2, band interpolation and search for valleys (11 atoms, 4 bands, 68 irreducible k-points): 2 s on 4 vCPUs (AMD EPYC).", "Together these used 52 vCPU-minutes."]}}